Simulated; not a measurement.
{"formula": "Ag2HgSiSeS3", "space_group": "Cm", "property": "a calculation that gave no result", "of": {"calculation": "a switching path"}, "method": {"name": "a switching path, for the crystal as relaxed in r²SCAN", "program": "The DFT code for the ground state"}, "notes": ["The remaining notes are on the crystal's structure and ground state.", "r²SCAN puts Cu's and Ag's filled d levels too high, so such a compound's gap is typically 0.6 to 1.1 eV too narrow, and can close."], "structure": {"cell": {"a": 8.042, "b": 7.894, "c": 7.048, "beta": 124.17}, "sites": [["Ag", "4b", 0, 0.2235, 0], ["Hg", "2a", 0.4658, 0, 0.4936], ["Si", "2a", 0.9671, 0, 0.4786], ["Se", "2a", 0.3106, 0, 0.7364], ["S", "2a", 0.8572, 0, 0.6923], ["S", "4b", 0.3718, 0.2835, 0.2588]], "relaxed_in": "r²SCAN", "starting_structure": "a calculated one from the Open Quantum Materials Database"}, "ground_state": {"method": "r²SCAN", "program": "dft", "energy_above_hull_meV_per_atom": 29, "magnetic_order": "none"}, "notes_on_the_results": {"notes": ["The polarisation would be the change from a reference, a non-polar structure halfway to the reversed crystal, and each one that DFT was given couldn't be relaxed, or changed too far as it relaxed. The search found only far references, which take a large shear, or a shift of over 1.2 Å for some atom or 0.56 Å as a root mean square. A real crystal may well not switch by so long a route."]}, "run_times": {"this_calculation": ["The learned potential PET-OMat, screening of polarisation-switching paths (8 atoms, 2 paths): 12 s on 4 vCPUs (AMD EPYC).", "r²SCAN relaxation, 6 runs (8 atoms): from 14 s (200 k-points, 7 steps) to 25 s (100 k-points, 17 steps) on 16 vCPUs (AMD EPYC), summing to 2.0 min.", "r²SCAN single point, 2 runs (8 atoms): 12 s (490 k-points) and 17 s (480 k-points) on 16 vCPUs (AMD EPYC).", "Together these used 41 vCPU-minutes."]}}